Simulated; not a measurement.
{"formula": "ScMg2Rh2", "space_group": "Cmmm", "property": "relaxed structure and formation energy", "method": {"name": "r²SCAN", "program": "dft", "known_error": "On alloys and other crystals with few anions or none in our tests, it missed measured formation enthalpies by 0.05 eV per atom and volumes by 1.5% on average. Its competing phases and elements may have used any of our builds. Put on one zero, their energies agreed within 0.13 meV per atom in nine of ten, but about one magnetic run in fifty ended in another state."}, "notes": ["A learned potential took the relaxation's first steps, and DFT finished it. No distortion of lower symmetry was looked for, except any that an order of spins or orbitals brings, so the crystal may be unstable against one.", "The hull is built from a list of measured and predicted phases of these elements, in the same method. Most of those were relaxed by a learned potential and then loosely by DFT, which in a few left the potential's cell as it was.", "In our tests the cohesive energies of 22 transition metals missed by 0.4 eV per atom on average, and a compound carries its elements' errors in proportion.", "The states at the Fermi level are averaged over about 0.1 eV.", "The formation energy is relative to hcp Sc (ferromagnetic in r²SCAN, unlike the real metal; the moments lower that metal by about 40 meV per Sc atom), hcp Mg and fcc Rh.", "Our list of phases has no other structure of this formula, so none was compared."], "structure": {"cell": {"a": 3.164, "b": 18.113, "c": 3.129}, "sites": [["Sc", "2a", 0, 0, 0], ["Mg", "4i", 0, 0.1718, 0], ["Rh", "4j", 0, 0.4113, 0.5]], "relaxed_in": "r²SCAN", "before_relaxation": {"source": "a calculated one from the Alexandria database", "space_group": "Cmmm", "cell": {"a": 3.176, "b": 18.204, "c": 3.151}, "sites": [["Sc", "2a", 0, 0, 0], ["Mg", "4i", 0, 0.173, 0], ["Rh", "4j", 0, 0.4108, 0.5]]}}, "values": {"formation_energy_eV_per_atom": -0.63, "energy_above_hull_meV_per_atom": 72, "cohesive_energy_eV_per_atom": 4.3, "band_gap_eV": 0.0, "states_at_fermi_level_per_eV_per_atom": 0.31, "unenhanced_sommerfeld_coefficient_mJ_per_K2_per_mol_of_atoms": 0.73, "density_g_per_cm3": 5.54, "volume_Å3_per_atom": 17.94, "magnetic_order": "none", "dimensions_of_bonding": 3, "is_polar": false, "nearest_neighbours_Å": {"Mg–Rh": 2.69, "Sc–Rh": 2.74}, "neighbours": {"Sc": "8 Rh at 2.74 Å, 2 Mg at 3.11 Å and 4 Sc (2 at 3.13 and 2 at 3.16 Å)", "Mg": "4 Rh at 2.69 Å, 1 Sc at 3.11 Å and 6 Mg (2 at 3.13, 2 at 3.16 and 2 at 3.25 Å)", "Rh": "4 Mg at 2.69 Å, 4 Sc at 2.74 Å and 5 Rh (2 at 3.13, 2 at 3.16 and 1 at 3.21 Å)"}, "lowest_mixture_of_other_formulas": [{"formula": "Sc2MgRh3", "space_group": "P-3m1", "share_of_atoms": 0.6, "formation_energy_eV_per_atom": -0.94, "structure_is_by_analogy": true}, {"formula": "Mg2Rh", "space_group": "I4/mmm", "share_of_atoms": 0.23, "formation_energy_eV_per_atom": -0.429, "structure_is_from": "the Materials Project"}, {"formula": "Mg44Rh7", "space_group": "F-43m", "share_of_atoms": 0.17, "formation_energy_eV_per_atom": -0.228, "structure_is_from": "the Materials Project"}], "energy_above_that_mixture_meV_per_atom": 72}, "notes_on_the_results": {"notes": ["No lower state came from starting with parallel spins."]}, "run_times": {"relaxation_and_ground_state": ["The learned potential PET-MAD, first guess at the structure, which DFT may not use (5 atoms): 16 s on 4 vCPUs (AMD EPYC).", "r²SCAN single point, 5 runs (5 atoms): from 5 s (96 k-points, spin-polarised) to 12 s (336 k-points, spin-polarised, light settings) on 4 vCPUs (AMD EPYC), summing to 44 s.", "r²SCAN relaxation (5 atoms, 384 k-points, 5 steps): 14 s on 4 vCPUs (AMD EPYC).", "r²SCAN relaxation (5 atoms, 960 k-points, 4 steps): 10 s on 16 vCPUs (AMD EPYC).", "r²SCAN single point with band energies (5 atoms, 560 k-points, bands at 418 k-points): 16 s on 4 vCPUs (AMD EPYC).", "Together these used 8.7 vCPU-minutes."]}}